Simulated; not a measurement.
{"formula": "Sr5SeS4", "space_group": "C2/m", "property": "point defect", "of": {"defect": "interstitial H"}, "method": {"name": "DD-RSH-CAM supercell at one k-point, with the atoms held where r²SCAN+rVV10 left them after a search in PBEsol, and corrected for its size", "program": "VASP 6.6.1, with our DFT code for the band gap and the permittivities, and pydefect 0.10.1 for the correction", "known_error": "Hydrogen's levels were 0.13 eV from measured ones on average in eight semiconductors, though in wide gaps it came out deep where a shallow state is also seen."}, "notes": ["Charges from +1 to −1 were calculated, in a supercell of 50 atoms whose images lie 10.5 Å apart. There, at one mean-value k-point, away from Γ, VASP relaxed 13 defect structures with PBEsol, and then, with r²SCAN+rVV10, the best at each charge that the defect held. A relaxation stops, often at its first step in the second functional, once it is predicted to gain under 4 meV more in the first or 8 meV in the second, and that gain is counted. One that runs out of steps may have up to 50 meV left. The size correction (after Kumagai and Oba) uses a static permittivity of 10.3.", "VASP then ran DD-RSH-CAM on four of the defect's structures and on the perfect cell, with the atoms held. Those are the states that were stable in r²SCAN or might become so, and the hybrid hasn't tested any other charge. The valence-band top is the perfect cell's highest level, moved by r²SCAN's step from its k-point to the true top, and the gap of 4.1 eV is DD-RSH-CAM's by our DFT code. DD-RSH-CAM's share of exact exchange falls from 100% at short range to 23% at long range, which is the inverse of the crystal's electronic permittivity, and is half way between at 0.4 Å.", "Only its likeliest places were calculated, so a lower one may have been missed. Only the nearest neighbours are listed, so longer bonds may be left out.", "The remaining notes are on the crystal's structure and ground state.", "The gap in r²SCAN+rVV10 is typically 20 to 30% too narrow, by our tests."], "values": {"host_band_gap_eV": 4.07, "stable_charges": [1, -1], "transition_levels": [{"charges": "+1/-1", "above_valence_band_eV": 2.59, "below_conduction_band_eV": 1.48}]}, "structure": {"cell": {"a": 14.216, "b": 4.285, "c": 10.502, "beta": 119.5}, "sites": [["Sr", "2a", 0, 0, 0], ["Sr", "4i", 0.2019, 0, 0.8045], ["Sr", "4i", 0.3969, 0, 0.6034], ["Se", "2c", 0, 0, 0.5], ["S", "4i", 0.2007, 0, 0.2981], ["S", "4i", 0.4008, 0, 0.0996]], "relaxed_in": "r²SCAN+rVV10", "starting_structure": "a calculated one from the Alexandria database"}, "ground_state": {"method": "r²SCAN+rVV10", "program": "our DFT code", "energy_above_hull_meV_per_atom": 5, "magnetic_order": "none"}, "notes_on_the_results": {"notes": ["As the Fermi level rises through the gap, the defect's charge goes from +1 to −1. (+1/−1) lies 2.59 eV above the valence-band top and 1.48 eV below the conduction-band bottom. It takes more than one electron at once (negative U), and there the charge 0 lies 0.73 eV higher.", "Counting from the valence-band top, the study from r²SCAN+rVV10's energies, in HSE06's gap of 3.3 eV, has (+1/−1) at 1.99 eV. That puts (+1/−1) 1.30 eV below HSE06's conduction-band bottom.", "At a charge of +1, it has 1 S at 1.37 Å. At a charge of −1, it has 4 Sr at 2.40 to 2.43 Å and 4 S at 2.82 to 2.85 Å."]}, "run_times": {"this_property": ["Our DFT code, r²SCAN DFPT permittivity and Born charges with their ground state (10 atoms, 36 k-points, further k-points of its own for the field's response): 18 s on 16 vCPUs (AMD EPYC).", "Our DFT code, RPA@r²SCAN dielectric matrix at one q-point with its ground state (10 atoms, 3 k-points, 1,161 empty bands, 150 eV screening cutoff): 21 s on 16 vCPUs (Intel Xeon).", "Our DFT code, DD-RSH-CAM single point (10 atoms, 36 k-points): 36 s on 16 vCPUs (AMD EPYC).", "Our DFT code, DD-RSH-CAM's screened stand-in single point with band energies (10 atoms, 36 k-points, bands at 1 k-point): 63 s on 16 vCPUs (AMD EPYC).", "Our DFT code, r²SCAN single point, 2 runs (10 atoms): 6 s (36 k-points) and 16 s (144 k-points) on 4 vCPUs (AMD EPYC).", "Our DFT code, r²SCAN single point with band energies (10 atoms, 36 k-points, bands at 86 k-points): 8 s on 16 vCPUs (AMD EPYC).", "Our DFT code, r²SCAN single point with band energies (10 atoms, 36 k-points, bands at 33 k-points): 13 s on 4 vCPUs (AMD EPYC).", "Our DFT code, HSE06 single point with band energies (10 atoms, 36 k-points, bands at 1 k-point): 43 s on 16 vCPUs (Intel Xeon).", "Our DFT code, r²SCAN single point with band energies (10 atoms, 81 k-points, bands at 4 k-points): 12 s on 4 vCPUs (Intel Xeon).", "Our DFT code, r²SCAN DFPT Γ-point phonons, permittivity and Born charges with their ground state (10 atoms, 36 k-points, further k-points of its own for the field's response): 22 s on 16 vCPUs (Intel Xeon).", "pydefect, finite-size charge corrections, 20 runs: 2 to 4 s each on 4 vCPUs (AMD EPYC), summing to 49 s.", "Its runs, timed or not, include those on the perfect crystal, and the semilocal search for the defect's structures."]}}